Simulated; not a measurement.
{"formula": "Sc4Pd3Cu", "space_group": "P4/mmm", "property": "surface energy and work function", "of": {"face": "(1 0 0)", "terminations": ["4 Sc, with Pd3Cu at 1.65 Å beneath it as cut", "Pd3Cu, with 4 Sc at 1.64 Å beneath it as cut"]}, "method": {"name": "r²SCAN on a slab", "program": "dft", "known_error": "In our r²SCAN tests, work functions were 0.2 eV too low on average and up to 0.7 (37 faces of 16 crystals), and five elements' mean surface energies within 21% of measurement; compounds' are untested."}, "notes": ["The surface stress is rough: in our test on one face of a metal, it went from 0.8 to 1.9 N/m with the mesh and the thickness.", "The slab's two sides differ, so its energy and stress are their means, and any pair of numbers is in the order of the terminations.", "The slab is bare and stoichiometric. A learned potential (PET-OMat) chose its cut and starting positions, from which r²SCAN relaxed it, with its middle held. A reconstruction may have been missed, and no other thickness was tried."], "values": {"mean_surface_energy_J_per_m2": 1.69, "work_function_eV": [3.51, 4.39], "mean_tensile_surface_stress_averaged_over_directions_N_per_m": 0.9, "outer_atoms_move_out_from_slab_middle_A": [{"Sc": -0.07}, {"Pd": -0.2, "Cu": -0.18}]}, "structure": {"cell": {"a": 3.291, "c": 13.032}, "sites": [["Sc", "2g", 0, 0, 0.126], ["Sc", "2g", 0, 0, 0.3782], ["Pd", "1c", 0.5, 0.5, 0], ["Pd", "2h", 0.5, 0.5, 0.2494], ["Cu", "1d", 0.5, 0.5, 0.5]], "relaxed_in": "r²SCAN", "starting_structure": "a calculated one from the Alexandria database", "slab": {"atoms": 32, "thickness_A": 13.2, "surface_cell": {"a": 3.29, "b": 13.03, "gamma": 90.0}}}, "ground_state": {"method": "r²SCAN", "program": "dft", "energy_above_hull_meV_per_atom": 0, "magnetic_order": "none"}, "notes_on_the_results": {"notes": ["The cut breaks 28.0 Sc–Pd (2.83 to 2.87 Å), 9.3 Sc–Cu (2.82 Å), 9.3 Sc–Sc (3.29 Å), 7.0 Pd–Pd (3.29 Å) and 2.3 Cu–Cu (3.29 Å) bonds per nm², for the two new faces together.", "Another cut of this face gives 1.8 J/m², as the mean of its two sides.", "Another cut of this face gives 1.82 J/m²."]}, "run_times": {"this_property": ["The learned potential PET-OMat, first guess at the structure, which DFT may not use (8 atoms): 10 s on 4 vCPUs (AMD EPYC).", "The learned potential PET-OMat, screening and relaxations of candidate slabs, 4 runs (at most 112 atoms): from 35 s (1 face) to 3.5 min (15 faces) on 16 vCPUs (AMD EPYC), summing to 5.6 min.", "r²SCAN relaxation in a fixed cell (40 atoms, 24 k-points, cell with vacuum, 4 steps): 2.4 min on 4 vCPUs (Intel Xeon Platinum 8488C).", "r²SCAN single point, 2 runs: 48 s (8 atoms, 1,680 k-points) and 6.1 min (40 atoms, 60 k-points, cell with vacuum) on 4 vCPUs.", "r²SCAN relaxation in a fixed cell, 2 runs (8 atoms, 121 k-points, cell with vacuum): 33 s (4 steps) and 44 s (6 steps) on 4 vCPUs (Intel Xeon).", "r²SCAN relaxation in a fixed cell, 3 runs (32 atoms, 33 k-points, cell with vacuum, 4 steps): 44 to 68 s each on 16 vCPUs (Intel Xeon), summing to 2.6 min.", "r²SCAN single point, 4 runs (8 atoms): from 35 s (1,445 k-points) to 73 s (1,700 k-points) on 4 vCPUs (Intel Xeon), summing to 3.3 min.", "r²SCAN single point, 3 runs (32 atoms, 85 k-points, cell with vacuum): 92 s to 3.0 min each on 16 vCPUs (Intel Xeon), summing to 6.1 min.", "Together these used 4.7 vCPU-hours.", "These runs were for 6 cuts of its faces together."]}}